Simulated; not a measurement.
{"fragment": "O", "formula": "O", "covered_by": "(EtCp)*, 3 in the cell, or 1.7 a nm²", "abbreviations": {"EtCp": "ethylcyclopentadienyl, C7H9"}, "face": "Rh(211)", "about": "Part of a network of reactions for the thermal atomic layer deposition of Rh on itself. The slab was cut from the crystal at rev-vdW-DF2's lattice (a = 3.811 Å), and is 8.4 Å thick, with its lowest 50% of atoms held. It has (111) terraces three atoms wide, between (100) steps. In rev-vdW-DF2's tests of this slab with Cl, CO and an adatom, a finer k-mesh than the energies' moved an energy of adsorption by up to 0.02 eV (1.3%), a wider cell (where the site was the same) by 0.006 eV (0.4%), and more held layers by 0.03 eV (1.7%), where the percentages are of those energies' mean size. The clean slab has no moment in rev-vdW-DF2, but r²SCAN+rVV10 has a magnetic state that is 2 meV an atom lower, which isn't used.", "method": "Plane-wave PAW DFT in our DFT code. rev-vdW-DF2 made the structures and vibrations, from starts that learned potentials proposed, and r²SCAN+rVV10, optB88-vdW and RPBE are single points on those structures. optB88-vdW is close kin to rev-vdW-DF2, so their agreement shows little. RPBE has no dispersion, so it binds large fragments too weakly, to the slab and to each other. A star marks what is adsorbed. Energies are electronic, with no zero-point energy unless they say so. PET-MAD ran with D3 dispersion. The slab is Rh120, with its lowest 60 atoms held, in a cell of 1.78 nm² by 25 Å, with a dipole correction. Its k-mesh is 2×2 shifted for structures and 2×2 shifted for energies, which are extrapolated from a Gaussian smearing of 0.2 eV. Each energy had a search for lower electronic states. rev-vdW-DF2's also tested for a magnet, and the other methods have spin only where it found one. In a bond or a structure the slab's atoms are marked (s) and the layer's (l), and z is from the slab's highest atom under the layer alone. Atoms count as bonded within 1.22 times the sum of their covalent radii plus 0.1 Å, and hollows of different stacking aren't told apart. Wavenumbers are with the slab held still, so by the reduced mass the stretch of a bond to one of its atoms is too low, by up to about half where that atom is much the lighter. The layer is held still too, so the stretch of a heavy atom's bond to one of its light atoms can be several times too low. The layer's copies are spectators, and whatever the equation names is added to them. Every structure has that same count, which stay whole on the slab but are arranged anew, and its energy is taken against the layer alone, as its own search arranged it, which needn't be the lowest way. What is added can squeeze the spectators into the rest of a small cell, which can cost more than on a wide face at this coverage. Only a metal atom that is added, bare or in a complex, may bond to spectators, and not if one of its ligands is their like. Any other bond to one counts as another species, and so as another step. Whether such a layer would form, or last at a process's temperature, isn't tested here.", "the_layer_alone_in_rev-vdW-DF2": {"copies_by_their_bonds": {"C to 1 Rh (×5)": 3}}, "known_errors": ["Against 9 binding energies of H, O and small molecules on Ru, Rh and Ir, derived from measurements, the mean absolute error was 0.33 eV (29% of the mean size) in rev-vdW-DF2, 0.49 (43%) in r²SCAN+rVV10, 0.33 (29%) in optB88-vdW and 0.29 (25%) in RPBE. In rev-vdW-DF2, all of them were too strong. RPBE's error is mostly that of NH₃ and two alkanes, which it binds too weakly or not at all. In rev-vdW-DF2, 7 differences between them of over 0.2 eV (0.61 on average) were 25% off, and 100% had the right sign. So rev-vdW-DF2 missed our pass mark (0.2 eV and 25%, with differences under 50% off and 85% right in sign). Trends between faces are barely tested. No measured case had a halogen, a precursor or a large ligand, or was on Mo or a compound.", "That check is of clean faces. Among spectators only two values were checked, water's binding among O on Ru and CO's barrier to burning among O on Rh (with 0.44 of a layer, against the measured 0.5), and the mean absolute error was 0.18 eV (20% of the mean size) in rev-vdW-DF2, 0.33 (37%) in r²SCAN+rVV10, 0.18 (21%) in optB88-vdW and 0.27 (30%) in RPBE. These are too few for a pass.", "A lower arrangement may exist. A fragment that is no step's reactant has seldom had such a start.", "Of 161 random states and tops on covered faces, a search twice as long from another seed found one lower by over 0.1 eV for 29 (18%), by 1.12 eV at most, and only a higher one for 25. It found one for 1 of the 2 that had none.", "In 14 random cases with no spin in the narrower cells, VASP's r²SCAN+rVV10 gave the saddles' heights over their two ends within 0.008 eV of this program's on average (1.0% of their mean size), and 0.04 eV at worst."], "search": "The learned potential PET-MAD relaxed 66 starts, and then 32 changes to the lowest. Some were set aside, as a spectator broke up (7 starts); it bonded to a spectator (1 start). Another learned potential relaxed the lowest again. DFT relaxed 4 of the proposed structures.", "reaction": "H2O(g) → O* + H2(g)", "its_energy_eV": {"covered": {"rev-vdW-DF2": -0.07, "r²SCAN+rVV10": -0.04, "optB88-vdW": -0.15, "RPBE": 0.18, "range": "0.33 eV, 300% of their mean size (0.11 eV without RPBE)", "signs": "differ, but only by RPBE's"}, "clean": {"rev-vdW-DF2": 0.09, "r²SCAN+rVV10": 0.11, "optB88-vdW": 0.03, "RPBE": 0.37}}, "rise_from_the_clean_face_eV": {"rev-vdW-DF2": -0.16, "r²SCAN+rVV10": -0.15, "optB88-vdW": -0.19, "RPBE": -0.19, "range": "0.04 eV, 23% of their mean size (0.04 eV without RPBE)", "signs": "agree"}, "in_rev-vdW-DF2": {"bonded": "O to 2 Rh", "bonded_on_the_clean_face": "O to 2 Rh", "bonds_to_the_slab_Å": {"O1–Rh(s)": [1.89, 1.89]}, "bader_charge_e": -0.75, "work_function_eV": {"the_layer_alone": 3.95, "with_it": 4.09}, "wavenumbers_cm-1": "128 435 532", "to_the_nearest_spectators_Å": ["O1–H(l) 3.16", "O1–H(l) 3.16", "O1–H(l) 5.77"], "structure_Å": "O1 0.00 0.00 1.30; Rh(s) -0.56 1.30 0.05; Rh(s) -0.01 -1.40 0.03; H(l) 3.08 -0.60 1.62; H(l) 1.13 -2.58 2.73; H(l) 3.86 4.21 2.10"}, "notes": ["Some of the clean face's values are from a cell of another width."], "run_times": ["a search for a fragment's layers with the learned potential PET-MAD (280 atoms): 9,642 s on 16 vCPUs (AMD EPYC).", "anneals by molecular dynamics, and relaxations with a learned potential, and not DFT (168 atoms): 119 s on one shared H100.", "relaxations with a learned potential, and not DFT, 2 runs (168 to 169 atoms): 2 s each on one shared H100.", "rev-vdW-DF2 relaxation of a slab in our DFT code, 8 runs (168 to 169 atoms): 317 to 924 s each on 16 vCPUs (AMD EPYC).", "rev-vdW-DF2 single point on a slab in our DFT code, with a search for lower electronic states, 4 runs (168 to 169 atoms): 90 to 859 s each on 16 vCPUs (AMD EPYC).", "a search for a fragment's poses with the learned potential PET-MAD (121 atoms): 64 s on 16 vCPUs (Intel Xeon).", "a search for a fragment's poses among spectators with the learned potential PET-MAD (169 atoms): 452 s on 16 vCPUs (AMD EPYC).", "r²SCAN+rVV10 single point on a slab in our DFT code, with a search for lower electronic states, 2 runs (168 to 169 atoms): 410 to 592 s each on 16 vCPUs (Intel Xeon).", "optB88-vdW single point on a slab in our DFT code, with a search for lower electronic states, 2 runs (168 to 169 atoms): 94 to 128 s each on 16 vCPUs (AMD EPYC, Intel Xeon).", "RPBE single point on a slab in our DFT code, with a search for lower electronic states, 2 runs (168 to 169 atoms): 163 to 332 s each on 16 vCPUs (Intel Xeon).", "rev-vdW-DF2 force constants of an adsorbate by finite differences in our DFT code (169 atoms): 282 s on 16 vCPUs (AMD EPYC)."]}